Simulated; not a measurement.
{"series": "CCHCHC* → CHCHC* + C* on Ru(0001)", "what_changes": "the layer that covers the face", "about": "These values are gathered from the members' own records, and the series may have further members that aren't given here. A pair of members is compared in the methods that have both. The methods disagree on it if two put it in opposite orders, each by more than any stated margin, and it's otherwise too close to tell if one is within that margin. Signs are counted likewise. A percentage is null where the mean size is within the margin. Agreement between methods doesn't show that they're right.", "quantities": [{"quantity": "the top above the reactants, in eV", "methods_and_checks": ["Plane-wave PAW DFT. rev-vdW-DF2 made the structures and vibrations, from starts that learned potentials proposed, and r²SCAN+rVV10, optB88-vdW and RPBE are single points on those structures. optB88-vdW is close kin to rev-vdW-DF2, so their agreement shows little. RPBE has no dispersion, so it binds large fragments too weakly, to the slab and to each other. A star marks what is adsorbed. Energies are electronic, with no zero-point energy unless they say so. PET-MAD ran with D3 dispersion. A covered cell keeps its whole layer, and no barrier to getting through that is counted. Against 15 barriers of small molecules on Ru, Rh, Ir and NiAl, derived from measurements (three are those of functionals that match molecular beams, one of them RPBE), the mean absolute error was 0.41 eV (46% of the mean size) in rev-vdW-DF2, 0.50 (55%) in r²SCAN+rVV10, 0.35 (39%) in optB88-vdW and 0.16 (18%) in RPBE. On average rev-vdW-DF2 put the 7 from the gas 0.56 eV (77%) too low, the 5 splittings on the surface 0.29 eV (31%) too low and the 3 recombinations 0.28 eV (22%) too high. In rev-vdW-DF2, 29 differences between them of over 0.2 eV (0.87 on average) were 58% off, and 86% had the right sign. So rev-vdW-DF2 missed our pass mark (0.2 eV and 25%, with differences under 50% off and 85% right in sign). RPBE met it. Trends between faces are barely tested. No measured case had a halogen, a precursor or a large ligand, or was on Mo or a silicide. That check is of clean faces. Among spectators only two values were checked, water's binding among O on Ru and CO's barrier to burning among O on Rh (with 0.44 of a layer, against the measured 0.5), and the mean absolute error was 0.18 eV (20% of the mean size) in rev-vdW-DF2, 0.33 (37%) in r²SCAN+rVV10, 0.18 (21%) in optB88-vdW and 0.27 (30%) in RPBE. These are too few for a pass."], "members": [{"member": "none", "rev-vdW-DF2": 1.3, "r²SCAN+rVV10": 1.3, "optB88-vdW": 1.33, "RPBE": 1.35}, {"member": "O*, 10 in the cell, or 9.8 a nm²", "note": "Its own record lists doubts.", "rev-vdW-DF2": 2.26, "r²SCAN+rVV10": 2.15, "optB88-vdW": 2.38, "RPBE": 2.59}], "agreement": {"margin": 0.05, "all methods but RPBE": {"on_each_member's_sign": {"agree": 2, "disagree": 0}, "on_each_pair's_order": {"agree": 1, "disagree": 0}}, "all methods": {"on_each_member's_sign": {"agree": 2, "disagree": 0}, "on_each_pair's_order": {"agree": 1, "disagree": 0}}, "r²SCAN+rVV10 against rev-vdW-DF2": {"on_each_member's_sign": {"agree": 2, "disagree": 0}, "on_each_pair's_order": {"agree": 1, "disagree": 0}, "mean_difference": -0.055, "mean_absolute_difference_as_percent_of_the_mean_size": 3.1, "mean_absolute_difference_in_changes_between_members_as_percent_of_their_mean_size": 11.5}, "optB88-vdW against rev-vdW-DF2": {"on_each_member's_sign": {"agree": 2, "disagree": 0}, "on_each_pair's_order": {"agree": 1, "disagree": 0}, "mean_difference": 0.075, "mean_absolute_difference_as_percent_of_the_mean_size": 4.2, "mean_absolute_difference_in_changes_between_members_as_percent_of_their_mean_size": 9.4}, "RPBE against rev-vdW-DF2": {"on_each_member's_sign": {"agree": 2, "disagree": 0}, "on_each_pair's_order": {"agree": 1, "disagree": 0}, "mean_difference": 0.19, "mean_absolute_difference_as_percent_of_the_mean_size": 10.7, "mean_absolute_difference_in_changes_between_members_as_percent_of_their_mean_size": 29.2}}}]}